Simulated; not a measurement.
{"series": "Zn on In's site in different crystals", "what_changes": "the host, in order of its band gap", "about": "These values are gathered from the members' own records, and the series may have further members that aren't given here. A pair of members is compared in the methods that have both. The methods disagree on it if two put it in opposite orders, each by more than any stated margin, and it's otherwise too close to tell if one is within that margin. Signs are counted likewise. A percentage is null where the mean size is within the margin. Agreement between methods doesn't show that they're right.", "quantities": [{"quantity": "the donor level, at which it stops being positive, in eV below the conduction-band bottom", "methods_and_checks": ["Each member is one guest atom in a supercell at one k-point, corrected for the cell's size, and usually by a larger cell in r²SCAN, which in narrow gaps has four. With VASP its structures were searched for in PBEsol and relaxed in r²SCAN, with rVV10 where that is named. The hybrids HSE06 and DD-RSH-CAM, in our DFT code, start mainly from those and from each other's, and r²SCAN's levels are set against HSE06's band edges, so the three aren't independent. Spin–orbit coupling is left out. Where an element has several sites, members may be on different ones. A value that isn't settled is left out, and the members' own records have further doubts. On 104 measured levels r²SCAN was 14% of the gap off on average, which passed our mark. It missed on 3d metals on a site and in Ge. On 105 measured levels HSE06 was 13% of the gap off on average, which passed our mark. It missed on 3d metals on a site, on interstitials and in Ge. On 98 measured levels DD-RSH-CAM was 16% of the gap off on average, which passed our mark. It missed on 3d metals on a site, on interstitials, in Ge, on single acceptors, on interstitial hydrogen and on 3d metals. The tests of the method as it's run here weren't blind: the calculation, and our rules for which values count, were refined after results on those cases had been seen, though nothing was fitted to them. In earlier blind tests against measurement, all three passed our mark on hydrogen and missed it on single donors, and r²SCAN passed it on 3d metals and missed it on single acceptors. A level in the gap is never negative, so the tally of signs says nothing here."], "members": [{"member": "InN (P6_3mc)", "note": "None was found in each method."}, {"member": "InSb (F-43m)", "note": "None was found in each method."}, {"member": "InAs (F-43m)", "note": "None was found in each method."}, {"member": "In3AlAs4 (P-43m)", "note": "None was found in each method."}, {"member": "InP (F-43m)", "note": "None was found in each method."}, {"member": "In2O3 (Ia-3)", "note": "It is (+1/−1) in HSE06 and DD-RSH-CAM. It has no larger supercell.", "r²SCAN": 1.73, "HSE06": 1.45, "DD-RSH-CAM": 1.67}, {"member": "InAl3As4 (P-43m)", "note": "None was found in each method."}, {"member": "InAlP2 (P-4m2)", "note": "None was found in r²SCAN and HSE06. It isn't settled in DD-RSH-CAM."}, {"member": "InAl3P4 (P-43m)", "note": "None was found in r²SCAN and HSE06. It isn't settled in DD-RSH-CAM."}, {"member": "InAl7N8 (Cm)", "note": "None is counted, though there may be one, in r²SCAN.", "HSE06": 4.37, "DD-RSH-CAM": 4.61}], "agreement": {"margin": 0.05, "all methods": {"on_each_member's_sign": {"agree": 2, "disagree": 0}, "on_each_pair's_order": {"agree": 1, "disagree": 0}}, "DD-RSH-CAM against HSE06": {"on_each_member's_sign": {"agree": 2, "disagree": 0}, "on_each_pair's_order": {"agree": 1, "disagree": 0}, "mean_difference": 0.23, "mean_absolute_difference_as_percent_of_the_mean_size": 7.9, "mean_absolute_difference_in_changes_between_members_as_percent_of_their_mean_size": 0.7}}}, {"quantity": "the acceptor level, at which it turns negative, in eV above the valence-band top", "methods_and_checks": ["Each member is one guest atom in a supercell at one k-point, corrected for the cell's size, and usually by a larger cell in r²SCAN, which in narrow gaps has four. With VASP its structures were searched for in PBEsol and relaxed in r²SCAN, with rVV10 where that is named. The hybrids HSE06 and DD-RSH-CAM, in our DFT code, start mainly from those and from each other's, and r²SCAN's levels are set against HSE06's band edges, so the three aren't independent. Spin–orbit coupling is left out. Where an element has several sites, members may be on different ones. A value that isn't settled is left out, and the members' own records have further doubts. On 104 measured levels r²SCAN was 14% of the gap off on average, which passed our mark. It missed on 3d metals on a site and in Ge. On 105 measured levels HSE06 was 13% of the gap off on average, which passed our mark. It missed on 3d metals on a site, on interstitials and in Ge. On 98 measured levels DD-RSH-CAM was 16% of the gap off on average, which passed our mark. It missed on 3d metals on a site, on interstitials, in Ge, on single acceptors, on interstitial hydrogen and on 3d metals. The tests of the method as it's run here weren't blind: the calculation, and our rules for which values count, were refined after results on those cases had been seen, though nothing was fitted to them. In earlier blind tests against measurement, all three passed our mark on hydrogen and missed it on single donors, and r²SCAN passed it on 3d metals and missed it on single acceptors. A level in the gap is never negative, so the tally of signs says nothing here."], "members": [{"member": "InN (P6_3mc)", "note": "It is probably shallower than is given in r²SCAN.", "r²SCAN": 0.1, "HSE06": 0.28, "DD-RSH-CAM": 0.53}, {"member": "InSb (F-43m)", "note": "A hydrogen-like model gives it in each method.", "r²SCAN+rVV10": 0.02, "HSE06": 0.02, "DD-RSH-CAM": 0.02}, {"member": "InAs (F-43m)", "note": "A hydrogen-like model gives it in each method.", "r²SCAN+rVV10": 0.02, "HSE06": 0.02, "DD-RSH-CAM": 0.02}, {"member": "In3AlAs4 (P-43m)", "note": "A hydrogen-like model gives it in each method.", "r²SCAN+rVV10": 0.04, "HSE06": 0.04, "DD-RSH-CAM": 0.04}, {"member": "InP (F-43m)", "note": "A hydrogen-like model gives it in each method.", "r²SCAN+rVV10": 0.04, "HSE06": 0.04, "DD-RSH-CAM": 0.04}, {"member": "In2O3 (Ia-3)", "note": "It is (+1/−1) in HSE06 and DD-RSH-CAM. It has no larger supercell.", "r²SCAN": 1.28, "HSE06": 1.16, "DD-RSH-CAM": 2.01}, {"member": "InAl3As4 (P-43m)", "note": "A hydrogen-like model gives it in each method.", "r²SCAN": 0.09, "HSE06": 0.09, "DD-RSH-CAM": 0.09}, {"member": "InAlP2 (P-4m2)", "note": "It is probably shallower than is given in r²SCAN. A spread carrier makes it less sure in HSE06. It isn't settled in DD-RSH-CAM.", "r²SCAN": 0.1, "HSE06": 0.24}, {"member": "InAl3P4 (P-43m)", "note": "It is probably shallower than is given in r²SCAN. A spread carrier makes it less sure in HSE06. It isn't settled in DD-RSH-CAM.", "r²SCAN": 0.18, "HSE06": 0.3}, {"member": "InAl7N8 (Cm)", "note": "It rests on a trapped carrier's orbital in r²SCAN.", "r²SCAN": 1.21, "HSE06": 0.85, "DD-RSH-CAM": 1.41}], "agreement": {"margin": 0.05, "all methods": {"on_each_member's_sign": {"agree": 6, "disagree": 0, "too_close_to_tell": 4}, "on_each_pair's_order": {"agree": 25, "disagree": 0, "too_close_to_tell": 12}}, "DD-RSH-CAM against HSE06": {"on_each_member's_sign": {"agree": 4, "disagree": 0, "too_close_to_tell": 4}, "on_each_pair's_order": {"agree": 20, "disagree": 0, "too_close_to_tell": 8}, "mean_difference": 0.207, "mean_absolute_difference_as_percent_of_the_mean_size": 66.4, "mean_absolute_difference_in_changes_between_members_as_percent_of_their_mean_size": 73.6}, "r²SCAN against HSE06": {"on_each_member's_sign": {"agree": 6, "disagree": 0}, "on_each_pair's_order": {"agree": 11, "disagree": 0, "too_close_to_tell": 4}, "mean_difference": 0.00667, "mean_absolute_difference_as_percent_of_the_mean_size": 31.5, "mean_absolute_difference_in_changes_between_members_as_percent_of_their_mean_size": 50.0}, "r²SCAN+rVV10 against HSE06": {"on_each_member's_sign": {"agree": 0, "disagree": 0, "too_close_to_tell": 4}, "on_each_pair's_order": {"agree": 0, "disagree": 0, "too_close_to_tell": 6}, "mean_difference": 0.0, "mean_absolute_difference_as_percent_of_the_mean_size": null, "mean_absolute_difference_in_changes_between_members_as_percent_of_their_mean_size": null}}}, {"quantity": "formation energy from the elements at 0 K, with the Fermi level in mid-gap, in eV", "methods_and_checks": ["The guest comes from its element at 0 K, and any atom that it replaces returns to its own, so no compound limits their chemical potentials. The Fermi level is in the middle of HSE06's gap, and each method has its own lowest charge there. The elements have r²SCAN's structures and magnetic orders in each method, but for weak moments and moves worth under 0.05 eV, and any change that r²SCAN found in a larger supercell is added in each. Unless it's noted otherwise, the r²SCAN and rev-vdW-DF2 values are VASP's, shifted by our DFT code's difference from it on single points in r²SCAN. The HSE06 value comes from the same code and supercells as its levels, with no dispersion forces. The rev-vdW-DF2 value comes from single points in VASP on r²SCAN's structures and spins, at each charge within 0.5 eV of the lowest in r²SCAN. HSE06's and rev-vdW-DF2's formation energies haven't been checked against measurements."], "members": [{"member": "InN (P6_3mc)", "r²SCAN": 1.9, "HSE06": 1.79, "rev-vdW-DF2": 1.58}, {"member": "InSb (F-43m)", "r²SCAN+rVV10": 0.55, "HSE06": 0.4, "rev-vdW-DF2": 0.24}, {"member": "InAs (F-43m)", "r²SCAN+rVV10": 0.71, "HSE06": 0.62, "rev-vdW-DF2": 0.39}, {"member": "In3AlAs4 (P-43m)", "r²SCAN+rVV10": 0.54, "HSE06": 0.44, "rev-vdW-DF2": 0.23}, {"member": "InP (F-43m)", "r²SCAN+rVV10": 0.45, "HSE06": 0.38, "rev-vdW-DF2": 0.12}, {"member": "In2O3 (Ia-3)", "note": "The charge in mid-gap is −1 in r²SCAN, −1 in HSE06, 0 in rev-vdW-DF2. It has no larger supercell.", "r²SCAN": 2.75, "HSE06": 2.49, "rev-vdW-DF2": 2.33}, {"member": "InAl3As4 (P-43m)", "r²SCAN": 0.19, "HSE06": 0.1, "rev-vdW-DF2": -0.08}, {"member": "InAlP2 (P-4m2)", "r²SCAN": 0.18, "HSE06": 0.11, "rev-vdW-DF2": -0.1}, {"member": "InAl3P4 (P-43m)", "r²SCAN": 0.3, "HSE06": 0.23, "rev-vdW-DF2": 0.03}, {"member": "InAl7N8 (Cm)", "r²SCAN": -0.01, "HSE06": -0.15, "rev-vdW-DF2": -0.23}], "agreement": {"margin": 0.1, "all methods": {"on_each_member's_sign": {"agree": 6, "disagree": 0, "too_close_to_tell": 4}, "on_each_pair's_order": {"agree": 40, "disagree": 0, "too_close_to_tell": 5}}, "rev-vdW-DF2 against HSE06": {"on_each_member's_sign": {"agree": 7, "disagree": 0, "too_close_to_tell": 3}, "on_each_pair's_order": {"agree": 40, "disagree": 0, "too_close_to_tell": 5}, "mean_difference": -0.19, "mean_absolute_difference_as_percent_of_the_mean_size": 28.3, "mean_absolute_difference_in_changes_between_members_as_percent_of_their_mean_size": 6.3}, "r²SCAN against HSE06": {"on_each_member's_sign": {"agree": 4, "disagree": 0, "too_close_to_tell": 2}, "on_each_pair's_order": {"agree": 14, "disagree": 0, "too_close_to_tell": 1}, "mean_difference": 0.123, "mean_absolute_difference_as_percent_of_the_mean_size": 15.2, "mean_absolute_difference_in_changes_between_members_as_percent_of_their_mean_size": 6.4}, "r²SCAN+rVV10 against HSE06": {"on_each_member's_sign": {"agree": 4, "disagree": 0}, "on_each_pair's_order": {"agree": 3, "disagree": 0, "too_close_to_tell": 3}, "mean_difference": 0.103, "mean_absolute_difference_as_percent_of_the_mean_size": 22.3, "mean_absolute_difference_in_changes_between_members_as_percent_of_their_mean_size": 32.9}}}]}